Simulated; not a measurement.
{"fragment": "EtCpH", "formula": "C7H10", "abbreviations": {"EtCpH": "1-ethylcyclopentadiene, C7H10"}, "face": "Ru(10-11)", "about": "Part of a network of reactions for the thermal atomic layer deposition of Ru on itself. The slab was cut from the crystal at rev-vdW-DF2's lattice (a = 2.711, c = 4.276 Å), and is 6.5 Å thick, with its lowest 50% of atoms held. In rev-vdW-DF2 its surface energy is 10% above that of the lowest face that was tried, (0001). In rev-vdW-DF2's tests of this slab with Cl, CO and an adatom, a finer k-mesh than the energies' moved an energy of adsorption by up to 0.02 eV (1.0%), a wider cell (where the site was the same) by 0.008 eV (0.4%), and more held layers by 0.09 eV (4.8%), where the percentages are of those energies' mean size.", "method": "Plane-wave PAW DFT. rev-vdW-DF2 made the structures and vibrations, from starts that learned potentials proposed, and r²SCAN+rVV10, optB88-vdW and RPBE are single points on those structures. optB88-vdW is close kin to rev-vdW-DF2, so their agreement shows little, and RPBE has no dispersion, so it binds large fragments too weakly. A star marks what is adsorbed. Each fragment is alone in its cell on a clean face, where a film that grows is crowded and rough. Energies are electronic, with no zero-point energy unless they say so. The slab is Ru56, with its lowest 28 atoms held, in a cell of 0.93 nm² by 25 Å, with a dipole correction. Its k-mesh is 2×2 shifted for structures and 3×3 for energies, which are extrapolated from a Gaussian smearing of 0.2 eV. Each energy had a search for lower electronic states. rev-vdW-DF2's also tested for a magnet, and the other methods have spin only where it found one. Free molecules and solids were relaxed in rev-vdW-DF2 too, in cells and meshes of their own, and each method has one cutoff for them and the slab. Atoms count as bonded within 1.22 times the sum of their covalent radii plus 0.1 Å, and hollows of different stacking aren't told apart. Wavenumbers are with the slab held still, so by the reduced mass the stretch of a bond to one of its atoms is too low, by up to about half where that atom is much the lighter.", "search": "The learned potential PET-MAD relaxed 112 starts, which were made by docking it at random sites. It then tried 96 changes to the lowest. Another learned potential relaxed 144 more starts. DFT relaxed 5 of the proposed structures.", "known_errors": ["Against 9 binding energies of H, O and small molecules on Ru, Rh and Ir, derived from measurements, the mean absolute error was 0.33 eV (29% of the mean size) in rev-vdW-DF2, 0.49 (43%) in r²SCAN+rVV10, 0.33 (29%) in optB88-vdW and 0.29 (25%) in RPBE. In rev-vdW-DF2, all of them were too strong. RPBE's error is mostly that of NH₃ and two alkanes, which it binds too weakly or not at all. In rev-vdW-DF2, 7 differences between them of over 0.2 eV (0.61 on average) were 25% off, and 100% had the right sign. So rev-vdW-DF2 missed our pass mark (0.2 eV and 25%, with differences under 50% off and 85% right in sign). Trends between faces are barely tested. No measured case had a halogen, a precursor or a large ligand, or was on Mo or a compound.", "A random 75 early fragments were searched again, about three times as hard and from another seed. In rev-vdW-DF2 that found a state over 0.1 eV lower (3% of a mean formation energy) in 6 of them, by at most 0.8 eV. The larger ones among them had had about 50 to 65 starts on PET-MAD, where later ones have 112."], "first_starts_that_became_something_else_on_PET-MAD": {"cyclo[C(CH2CH3)CCHCHCH2]* + H*": 3, "cyclo[C(CH2CH3)CH2CHCCH]* + H*": 2, "cyclo[C(CH2CH3)CH2CCHCH]* + H*": 1, "cyclo[C(CH2CH3)CCCHCH2]* + 2 H*": 1}, "adsorption_energy_eV": {"reaction": "EtCpH(g) → EtCpH*", "rev-vdW-DF2": -2.88, "r²SCAN+rVV10": -3.35, "optB88-vdW": -2.65, "RPBE": -0.78, "range": "2.57 eV, 106% of their mean size (0.70 eV without RPBE)", "signs": "agree"}, "formation_energy_eV": {"reaction": "7 CH4(g) → EtCpH* + 9 H2(g)", "rev-vdW-DF2": 4.23, "r²SCAN+rVV10": 4.68, "optB88-vdW": 4.43, "RPBE": 7.17, "range": "2.94 eV, 57% of their mean size (0.45 eV without RPBE)", "signs": "agree"}, "desorption": {"about": "Whole, by detailed balance with an ideal gas, assuming that every collision sticks with no barrier, on 15 sites a nm². It may react sooner. The adsorbate's atoms vibrate harmonically on a rigid slab, with imaginary modes and those under 50 cm⁻¹ raised to that, which understates the entropy of what is loosely bound.", "°C": [200, 300, 400], "rev-vdW-DF2_zero_point_change_on_adsorbing_eV": -0.1, "free_energy_of_adsorption_at_10_Pa_eV": {"rev-vdW-DF2": [-1.5, -1.19, -0.89], "r²SCAN+rVV10": [-1.97, -1.66, -1.36], "optB88-vdW": [-1.27, -0.96, -0.66], "RPBE": [0.6, 0.91, 1.21]}, "log10_rate_constant_per_s": {"rev-vdW-DF2": [-12.0, -6.6, -2.8], "r²SCAN+rVV10": [-17.1, -10.7, -6.3], "optB88-vdW": [-9.6, -4.6, -1.1], "RPBE": [10.3, 11.9, 12.9], "range": [27.4, 22.6, 19.2], "range_without_RPBE": [7.5, 6.1, 5.2]}}, "in_rev-vdW-DF2": {"bonded": "C to 1 Ru (×2); C to 2 Ru (×2); H to 1 Ru", "bonds_to_the_slab_Å": {"C8–Ru(s)": [2.16], "C9–Ru(s)": [2.25, 2.33], "C11–Ru(s)": [2.26, 2.31], "C13–Ru(s)": [2.13], "H16–Ru(s)": [1.98]}, "own_bonds_Å": {"C1–C5": 1.52, "C5–C8": 1.52, "C8–C9": 1.47, "C9–C11": 1.49, "C11–C13": 1.47, "C8–C15": 1.53, "C13–C15": 1.52, "C15–H16": 1.15}, "bader_charge_e": -0.54, "bader_charges_e": {"C1": 0.02, "C5": 0.06, "C8": -0.11, "C9": -0.21, "C11": -0.2, "C13": -0.13, "C15": -0.0}, "work_function_eV": {"clean": 5.2, "with_it": 3.97}, "d_band_centre_of_the_bonded_atoms_when_clean_eV": -1.38, "largest_move_of_a_slab_atom_Å": 0.1, "wavenumbers_cm-1": "76 111 136 149 187 225 285 297 331 391 430 462 508 610 703 735 753 790 865 885 903 910 936 944 997 1008 1028 1041 1083 1144 1180 1218 1229 1251 1283 1305 1347 1382 1407 1431 1510 2385 2692 2708 2721 2836 2857 2907 2968 3018 3045", "poses_and_their_eV_above_it_on_the_structures_mesh": [["C to 1 Ru (×2); C to 2 Ru (×2); H to 1 Ru", 0.0], ["C to 1 Ru (×2); C to 2 Ru (×2); H to 1 Ru", 0.06], ["C to 1 Ru (×2); C to 2 Ru (×2); H to 1 Ru", 0.1], ["C to 1 Ru (×3); C to 2 Ru", 0.21], ["C to 1 Ru (×3); C to 2 Ru", 0.29]], "structure_Å": "C1 0.00 0.00 3.04; H2 0.48 0.37 2.10; H3 0.64 -0.81 3.43; H4 0.06 0.86 3.73; C5 -1.44 -0.44 2.83; H6 -1.88 -0.68 3.82; H7 -2.04 0.40 2.42; C8 -1.62 -1.66 1.95; C9 -2.97 -2.13 1.62; H10 -3.83 -1.59 2.08; C11 -2.98 -3.62 1.60; H12 -3.84 -4.17 2.06; C13 -1.62 -4.09 1.88; H14 -1.47 -5.05 2.39; C15 -0.80 -2.90 2.34; H16 0.30 -2.89 2.00; H17 -0.64 -2.92 3.44; Ru(s) -1.80 -1.48 -0.20; Ru(s) -4.53 -1.48 0.02; Ru(s) -1.81 -4.23 -0.23; Ru(s) -4.54 -4.23 0.02; Ru(s) 0.46 -2.87 0.04"}, "run_times": ["a search for a fragment's poses with the learned potential PET-MAD (73 atoms): 532 s on 16 vCPUs (Intel Xeon).", "relaxations with a learned potential, and not DFT (73 atoms): 18 s on one shared H100.", "rev-vdW-DF2 relaxation of a slab, 6 runs (56 to 73 atoms): 27 to 223 s each on 16 vCPUs (AMD EPYC, Intel Xeon).", "rev-vdW-DF2 single point on a slab, with a search for lower electronic states, 3 runs (56 to 73 atoms): 19 to 386 s each on 16 vCPUs (AMD EPYC).", "r²SCAN+rVV10 single point on a slab, with a search for lower electronic states, 2 runs (56 to 73 atoms): 107 to 441 s each on 16 vCPUs (AMD EPYC, Intel Xeon).", "optB88-vdW single point on a slab, with a search for lower electronic states, 2 runs (56 to 73 atoms): 52 to 68 s each on 16 vCPUs (AMD EPYC, Intel Xeon).", "RPBE single point on a slab, with a search for lower electronic states, 2 runs (56 to 73 atoms): 29 to 369 s each on 16 vCPUs (AMD EPYC, Intel Xeon).", "rev-vdW-DF2 force constants of an adsorbate by finite differences in the DFT code, 3 runs (73 atoms): 486 to 1,213 s each on 16 vCPUs (AMD EPYC, Intel Xeon)."]}